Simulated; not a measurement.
{"formula": "FeCo5Zn2B2", "space_group": "P4/mbm", "property": "relaxed structure and formation energy", "method": {"name": "r²SCAN", "program": "dft", "known_error": "On magnetic metals in our tests, it missed measured formation enthalpies by 0.08 eV per atom and volumes by 2% on average. Its competing phases and elements may have used any of our builds. Put on one zero, their energies agreed within 0.13 meV per atom in nine of ten, but about one magnetic run in fifty ended in another state."}, "notes": ["A learned potential took the relaxation's first steps, and DFT finished it. No distortion of lower symmetry was looked for, except any that an order of spins or orbitals brings, so the crystal may be unstable against one.", "The hull is built from a list of measured and predicted phases of these elements, in the same method. Most of those were relaxed by a learned potential and then loosely by DFT, which in a few left the potential's cell as it was.", "In our tests the cohesive energies of 22 transition metals missed by 0.4 eV per atom on average, and a compound carries its elements' errors in proportion.", "The states at the Fermi level are averaged over about 0.1 eV.", "A label such as Co1 counts that element's sites, in the structure's order.", "Our list of phases has no other structure of this formula, so none was compared.", "r²SCAN puts the magnetic metals Cr, Fe and Co too low in energy beside many of their compounds, so one that has been made can seem unstable, most of all where that element is among its competing phases. In our tests, the formation energies of CoSb, Co₂P, Zr₂Co, HfCo₂, FeGe, FeSi and Cr₃Si lay about 0.1 to 0.2 eV per atom above measured ones, but those of Pt's alloys with Cr or Fe (CrPt₃, FePt, FePt₃ and Fe₃Pt) lay about as far below.", "r²SCAN can give a metal moments that are too large, or that the real one lacks, and can choose the wrong order."], "caution": "Some of these results are doubtful; see the notes after them.", "values": {"formation_energy_eV_per_atom": -0.041, "energy_above_hull_meV_per_atom": 141, "cohesive_energy_eV_per_atom": 4.4, "band_gap_eV": 0.0, "states_at_fermi_level_per_eV_per_atom": 0.45, "unenhanced_sommerfeld_coefficient_mJ_per_K2_per_mol_of_atoms": 1.05, "density_g_per_cm3": 8.19, "volume_Å3_per_atom": 10.2, "magnetic_order": "antiferromagnetic", "kind_of_order_is_decided_in_this_method": true, "net_moment_μB_per_formula_unit": 0.0, "dimensions_of_bonding": 3, "is_polar": false, "nearest_neighbours_Å": {"Co–B": 2.01, "Fe–Co": 2.39, "Zn–B": 2.43}, "neighbours": {"Fe": "8 Co at 2.39 Å and 2 Fe at 2.76 Å", "Co1": "4 B at 2.03 Å, 6 Co (4 at 2.51 and 2 at 2.76 Å) and 4 Zn at 2.56 Å", "Co2": "2 B at 2.01 Å (87° apart), 2 Fe at 2.39 Å, 6 Co (1 at 2.51, 1 at 2.61 and 4 at 2.76 Å) and 4 Zn (2 at 2.60 and 2 at 2.69 Å)", "Zn": "3 B (1 at 2.43 and 2 at 2.62 Å), 10 Co (2 at 2.56, 4 at 2.60 and 4 at 2.69 Å) and 2 Zn at 2.76 Å", "B": "6 Co (4 at 2.01 and 2 at 2.03 Å) and 3 Zn (1 at 2.43 and 2 at 2.62 Å)"}, "shortest_distances_of_other_pairs_Å": {"Fe–Zn": 3.17}, "lowest_mixture_of_other_formulas": [{"formula": "CoB", "space_group": "Pnma", "share_of_atoms": 0.4, "formation_energy_eV_per_atom": -0.287, "structure_is_from": "the Materials Project"}, {"formula": "Co2Zn3", "space_group": "P4_132", "share_of_atoms": 0.333, "formation_energy_eV_per_atom": -0.069, "structure_is_from": "our own calculations"}, {"formula": "Fe3Co4", "space_group": "I4/mmm", "share_of_atoms": 0.233, "formation_energy_eV_per_atom": -0.189, "structure_is_from": "Alexandria"}, {"formula": "Co", "share_of_atoms": 0.033}], "energy_above_that_mixture_meV_per_atom": 141}, "structure": {"cell": {"a": 8.595, "c": 2.76}, "sites": [["Fe", "2a", 0, 0, 0], ["Co", "2c", 0, 0.5, 0.5], ["Co", "8j", 0.0692, 0.216, 0.5], ["Zn", "4g", 0.1771, 0.6771, 0], ["B", "4g", 0.3773, 0.8773, 0]], "relaxed_in": "r²SCAN", "before_relaxation": {"source": "a calculated one from the Alexandria database", "space_group": "P4/mbm", "cell": {"a": 8.714, "c": 2.723}, "sites": [["Fe", "2a", 0, 0, 0], ["Co", "2c", 0, 0.5, 0.5], ["Co", "8j", 0.0675, 0.2173, 0.5], ["Zn", "4g", 0.1782, 0.6782, 0], ["B", "4g", 0.3756, 0.8756, 0]]}}, "notes_on_the_results": {"notes": ["The formation energy is relative to ferromagnetic bcc Fe, ferromagnetic fcc Co (lower in r²SCAN than its usual form), hcp Zn and α-rhombohedral B.", "In its magnetic order, a distortion strains the crystal by up to 0.8% and shifts atoms by up to 0.10 Å, which is averaged out in the structure that is given."]}, "run_times": {"relaxation_and_ground_state": ["The learned potential PET-OMat, first guess at the structure, which DFT may not use (20 atoms): 10 s on 4 vCPUs (AMD EPYC).", "r²SCAN single point, 2 runs (20 atoms, spin-polarised): 2.3 min (144 k-points, light settings) and 6.0 min (40 k-points) on 4 vCPUs (Intel Xeon).", "r²SCAN relaxation, 5 runs (spin-polarised): from 32 s (20 atoms, 180 k-points, 6 steps) to 2.3 min (20 atoms, 450 k-points, 7 steps) on 16 vCPUs (Intel Xeon), summing to 7.4 min.", "r²SCAN single point, 6 runs (20 atoms, light settings): from 16 s (144 k-points) to 56 s (144 k-points, spin-polarised) on 4 vCPUs (Intel Xeon), summing to 4.0 min.", "r²SCAN single point, 53 runs (spin-polarised): from 11 s (20 atoms, 144 k-points, light settings) to 90 s (40 atoms, 90 k-points, light settings) on 16 vCPUs (Intel Xeon), summing to 32 min.", "r²SCAN single point with band energies (20 atoms, 450 k-points, bands at 286 k-points, spin-polarised): 1.8 min on 16 vCPUs (Intel Xeon).", "Together these used 12 vCPU-hours."]}}